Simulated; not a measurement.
{"formula": "FrSi(P2O7)F", "space_group": "P2_1", "property": "electric field gradients and quadrupole couplings", "method": {"name": "r²SCAN", "program": "dft", "known_error": "In our tests on 74 crystals, 83 quadrupole couplings of various elements lay typically 10% from the measured ones, and within 25% four times in five, though small ones can be far off."}, "notes": ["The gradients are for atoms at rest. Vzz is the tensor's principal value of largest size. A coupling is the size of eQVzz/h, for the isotope's tabulated quadrupole moment Q (Stone, IAEA, INDC(NDS)-0833, 2021). A site's number counts its element's sites in the structure's order.", "We haven't compared a gradient at Fr with measurement, so the known error doesn't cover it.", "The values leave out spin–orbit coupling.", "The remaining notes are on the crystal's structure and ground state.", "Nearly all the compounds of Fr from which the hull is built are copies of like elements' compounds, so a missing competing phase is likelier than usual.", "The gap in r²SCAN is typically 20 to 30% too narrow, by our tests."], "caution": "Some of these results are doubtful; see the notes after them.", "values": {"sites": {"Fr": {"Vzz_1e21_V_per_m2": 7.12, "asymmetry": 0.82}, "Si": {"Vzz_1e21_V_per_m2": -1.07, "asymmetry": 0.22}, "P1": {"Vzz_1e21_V_per_m2": 4.28, "asymmetry": 0.12}, "P2": {"Vzz_1e21_V_per_m2": -6.22, "asymmetry": 0.98}, "O1": {"Vzz_1e21_V_per_m2": 11.2, "asymmetry": 0.49, "Vzz_axis": "at 17° to its shortest bond (to P)", "isotope": "17O", "quadrupole_coupling_size_MHz": 6.91, "highest_NQR_line_MHz": 1.99}, "O2": {"Vzz_1e21_V_per_m2": 12.3, "asymmetry": 0.63, "Vzz_axis": "at 28° to its shortest bond (to P)", "isotope": "17O", "quadrupole_coupling_size_MHz": 7.64, "highest_NQR_line_MHz": 2.15}, "O3": {"Vzz_1e21_V_per_m2": 11.8, "asymmetry": 0.28, "Vzz_axis": "at 13° to its shortest bond (to P)", "isotope": "17O", "quadrupole_coupling_size_MHz": 7.31, "highest_NQR_line_MHz": 2.16}, "O4": {"Vzz_1e21_V_per_m2": 11.5, "asymmetry": 0.37, "Vzz_axis": "at 17° to its shortest bond (to P)", "isotope": "17O", "quadrupole_coupling_size_MHz": 7.11, "highest_NQR_line_MHz": 2.08}, "O5": {"Vzz_1e21_V_per_m2": 7.55, "asymmetry": 0.24, "Vzz_axis": "towards a neighbouring P", "isotope": "17O", "quadrupole_coupling_size_MHz": 4.67, "highest_NQR_line_MHz": 1.39}, "O6": {"Vzz_1e21_V_per_m2": 12.0, "asymmetry": 0.28, "Vzz_axis": "at 14° to its shortest bond (to P)", "isotope": "17O", "quadrupole_coupling_size_MHz": 7.4, "highest_NQR_line_MHz": 2.19}, "O7": {"Vzz_1e21_V_per_m2": 12.4, "asymmetry": 0.19, "Vzz_axis": "towards a neighbouring P", "isotope": "17O", "quadrupole_coupling_size_MHz": 7.65, "highest_NQR_line_MHz": 2.28}, "F": {"Vzz_1e21_V_per_m2": 12.4, "asymmetry": 0.05}}}, "structure": {"cell": {"a": 4.563, "b": 8.143, "c": 9.775, "beta": 99.4}, "sites": [["Fr", "2a", 0.1314, 0, 0.3876], ["Si", "2a", 0.3235, 0.1632, 0.8664], ["P", "2a", 0.1265, 0.8456, 0.9828], ["P", "2a", 0.2086, 0.4608, 0.2666], ["O", "2a", 0.0195, 0.1004, 0.7371], ["O", "2a", 0.0333, 0.3144, 0.1725], ["O", "2a", 0.0932, 0.3202, 0.9184], ["O", "2a", 0.2136, 0.0269, 0.9913], ["O", "2a", 0.3042, 0.3914, 0.4067], ["O", "2a", 0.3821, 0.7257, 1.0022], ["O", "2a", 0.4579, 0.5057, 0.187], ["F", "2a", 0.4262, 0.2951, 0.7526]], "relaxed_in": "r²SCAN", "starting_structure": "a guess, made by putting other elements into another crystal's structure, with its cell estimated from like compounds, by learned potentials and a fit to DFT's volumes"}, "ground_state": {"method": "r²SCAN", "program": "dft", "energy_above_hull_meV_per_atom": 0, "magnetic_order": "none"}, "notes_on_the_results": {"notes": ["By Löwdin's projections, O2's p orbital along the axis of Vzz holds 1.48 electrons, and the two across it 1.80 each on average; O6's p orbital along the axis of Vzz holds 1.51 electrons, and the two across it 1.80 each on average; O7's p orbital along the axis of Vzz holds 1.52 electrons, and the two across it 1.82 each on average. These counts move charge from anions to cations, so they compare only between sites with like neighbours, and to about 0.03 electron. In our tests such counts followed large changes of a gradient, but not always those of about 10%.", "Where the asymmetry is near 1, Vzz's sign and axis say little."]}, "run_times": {"this_property": ["r²SCAN single point with electric field gradients (24 atoms, 108 k-points): 24 s on 16 vCPUs (Intel Xeon).", "r²SCAN single point (24 atoms, 108 k-points): 37 s on 16 vCPUs (Intel Xeon).", "Together these used 16 vCPU-minutes."]}}